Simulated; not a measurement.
{"formula": "Sr2Fe2Ge2C", "space_group": "C2/m", "property": "electric field gradients and quadrupole couplings", "method": {"name": "r²SCAN", "program": "dft", "known_error": "In our tests on 74 crystals, none a known magnet or with a U, 83 quadrupole couplings lay typically 10% from the measured ones, but small ones can be far off, and in four salts with nearly degenerate d orbitals Fe's Mössbauer splittings were mostly 1.6 to 3 times too large."}, "notes": ["The gradients are for atoms at rest. Vzz is the tensor's principal value of largest size. A coupling is the size of eQVzz/h, for the isotope's tabulated quadrupole moment Q (Stone, IAEA, INDC(NDS)-0833, 2021).", "The gradients are those of the magnetic state, whose order, uneven filling of the orbitals or slight distortion can give a site a gradient or an asymmetry that the structure's symmetry forbids. Where it makes a site's atoms differ, the largest is given. An NQR line leaves out the hyperfine field of that order, which would split it.", "The remaining notes are on the crystal's structure and ground state.", "r²SCAN puts the magnetic metals Cr, Fe and Co too low in energy beside many of their compounds, so one that has been made can seem unstable, most of all where that element is among its competing phases.", "r²SCAN can give a metal moments that are too large, or that the real one lacks, and can choose the wrong order."], "caution": "Some of these results are doubtful; see the notes after them.", "structure": {"cell": {"a": 11.362, "b": 4.176, "c": 7.376, "beta": 127.9}, "sites": [["Sr", "4i", 0.4419, 0, 0.6988], ["Fe", "4i", 0.1844, 0, 0.0801], ["Ge", "4i", 0.188, 0, 0.7553], ["C", "2a", 0, 0, 0]], "relaxed_in": "r²SCAN", "starting_structure": "a calculated one from the Alexandria database"}, "values": {"sites": {"Sr": {"Vzz_1e21_V_per_m2": -1.59, "asymmetry": 0.7, "isotope": "87Sr", "quadrupole_coupling_size_MHz": 11.7, "highest_NQR_line_MHz": 1.87}, "Fe": {"Vzz_1e21_V_per_m2": -5.34, "asymmetry": 0.28}, "Ge": {"Vzz_1e21_V_per_m2": 11.1, "asymmetry": 0.49, "Vzz_axis": "at 60° to its shortest bond (to Fe)", "isotope": "73Ge", "quadrupole_coupling_size_MHz": 52.4, "highest_NQR_line_MHz": 8.56}, "C": {"Vzz_1e21_V_per_m2": -3.07, "asymmetry": 0.09}}}, "ground_state": {"method": "r²SCAN", "program": "dft", "energy_above_hull_meV_per_atom": 149, "magnetic_order": "antiferromagnetic"}, "notes_on_the_results": {"notes": ["By Löwdin's projections, Ge's p orbital along the axis of Vzz holds 0.92 electrons, and the two across it 1.10 each on average. These counts move charge from anions to cations, so they compare only between sites with like neighbours, and to about 0.03 electron. In our tests an imbalance of under 0.2 electron followed the gradient poorly.", "At Sr, Fe and C, a coarser mesh of k-points may change the gradient by up to a quarter, or by 0.04 × 10²¹ V/m² where it is small."]}, "run_times": {"this_property": ["r²SCAN single point with electric field gradients, 2 runs (7 atoms, spin-polarised): 2.1 min (1,536 k-points) and 3.2 min (3,267 k-points) on 16 vCPUs (AMD EPYC).", "r²SCAN single point (7 atoms, 768 k-points, spin-polarised): 75 s on 16 vCPUs (AMD EPYC).", "Together these used 1.8 vCPU-hours."]}}